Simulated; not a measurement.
{"formula": "Mg3N2", "space_group": "R-3c", "property": "dielectric response", "method": {"name": "r²SCAN perturbation theory, at 0 K", "program": "dft", "known_error": "In our tests against measurements, in r²SCAN, electronic permittivities of main-group and closed-shell compounds were typically 4% too high (65 crystals), and static ones under 20 were 4% off (85, mostly measured at room temperature)."}, "notes": ["The indices and the reflectance, at normal incidence, hold well below the gap and above the vibrations, and the polarisability is by Clausius and Mossotti's relation. A single permittivity is a mean over directions, and the single index and the reflectance follow from the mean electronic permittivity. The principal indices are listed lowest first, and the birefringence is their spread.", "Tensors have x along a and y in the plane of a and b, and a Born tensor is that of the atom at its site's listed position, with a row for each direction of the field.", "The listed frequencies are harmonic, at Γ and transverse, with each degenerate set given once. Stability away from Γ wasn't calculated.", "The remaining notes are on the crystal's structure and ground state.", "The gap in r²SCAN is typically 20 to 30% too narrow, by our tests."], "caution": "Some of these results are doubtful; see the notes after them.", "structure": {"cell": {"a": 5.386, "c": 14.277}, "sites": [["Mg", "18e", 0.2988, 0, 0.25], ["N", "12c", 0, 0, 0.1449]], "relaxed_in": "r²SCAN", "starting_structure": "a calculated one from the Alexandria database"}, "values": {"static_permittivity": 11.8, "electronic_permittivity": 5.4, "ionic_permittivity": 6.38, "refractive_index": 2.32, "principal_refractive_indices": [2.263, 2.263, 2.441], "birefringence": 0.178, "reflectance_below_the_gap": 0.159, "electronic_polarisability_Å3_per_formula_unit": 8.49, "static_permittivity_tensor": [[10.3, 0, 0], [0, 10.3, 0], [0, 0, 14.7]], "electronic_permittivity_tensor": [[5.12, 0, 0], [0, 5.12, 0], [0, 0, 5.96]], "born_charges_e": [{"site": "Mg", "mean": 1.82, "tensor": [[1.96, 0, 0], [0, 1.62, -0.25], [0, -0.1, 1.87]]}, {"site": "N", "mean": -2.72, "tensor": [[-2.69, -0.07, 0], [0.07, -2.69, 0], [0, 0, -2.8]]}], "infrared_active_frequencies_cm-1": [259, 272, 381, 437, 477, 504], "permittivity_that_each_adds": [1.04, 0.25, 0.04, 1.86, 1.74, 1.44], "other_optical_frequencies_cm-1": [229, 281, 313, 368, 369, 401, 427, 502, 503, 539, 548, 565], "highest_polar_longitudinal_frequency_cm-1": 684}, "measured": ["Measured on Mg3N2 (Ia-3): refractive index 2.3 (film, at 886 nm, spectroscopic ellipsometry)."], "ground_state": {"method": "r²SCAN", "program": "dft", "energy_above_hull_meV_per_atom": 56, "magnetic_order": "none"}, "notes_on_the_results": {"notes": ["The k-mesh may be coarse for the vibrations. It wasn't refined further, since a small error in their forces would change the static permittivity by under 4%.", "Of the 6.38 that the ions add to the mean permittivity, 1.86 comes from the vibration at 437 cm⁻¹ (kinetic energy 59% N and 41% Mg), 1.74 from that at 477 cm⁻¹ (85% N and 15% Mg) and 1.44 from that at 504 cm⁻¹ (77% N and 23% Mg). The lowest vibration that adds 0.1 or more is at 259 cm⁻¹ (87% Mg and 13% N), and adds 1.04. The polar vibrations' mean frequency, weighted by what each adds and taken over inverse squares, is 389 cm⁻¹.", "The lowest optical vibration's kinetic energy is 100% Mg, and the highest one's 88% N and 12% Mg.", "The structure's symmetry forbids piezoelectricity.", "The remaining notes are on the crystal's structure and ground state.", "The crystal lies 56 meV per atom above another structure of this formula, one from the Materials Project in space group Ia-3."]}, "run_times": {"this_property": ["r²SCAN DFPT Γ-point phonons, permittivity and Born charges with their ground state (10 atoms, 5×5×5 k-mesh, 7×7×7 k-mesh for the density and further k-points of its own for the field's response): 24 s on 16 vCPUs (AMD EPYC)."]}}